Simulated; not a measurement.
{"formula": "Ba2AgGe", "space_group": "P2_1/m", "property": "electric field gradients and quadrupole couplings", "method": {"name": "r²SCAN", "program": "dft", "known_error": "In our tests on 74 crystals, 83 quadrupole couplings of various elements lay typically 10% from the measured ones, and within 25% four times in five, though small ones can be far off."}, "notes": ["The gradients are for atoms at rest. Vzz is the tensor's principal value of largest size. A coupling is the size of eQVzz/h, for the isotope's tabulated quadrupole moment Q (Stone, IAEA, INDC(NDS)-0833, 2021). A site's number counts its element's sites in the structure's order."], "caution": "Some of these results are doubtful; see the notes after them.", "structure": {"cell": {"a": 6.617, "b": 4.827, "c": 9.357, "beta": 110.03}, "sites": [["Ba", "2e", 0.2036, 0.25, 0.4314], ["Ba", "2e", 0.7114, 0.25, 0.9271], ["Ag", "2e", 0.6762, 0.25, 0.2733], ["Ge", "2e", 0.15, 0.25, 0.7836]], "relaxed_in": "r²SCAN", "starting_structure": "a calculated one from the Alexandria database"}, "values": {"sites": {"Ba1": {"Vzz_1e21_V_per_m2": 6.32, "asymmetry": 0.31, "Vzz_axis": "at 31° to its shortest bond (to Ag)", "isotope": "137Ba", "quadrupole_coupling_size_MHz": 36.0, "highest_NQR_line_MHz": 18.3}, "Ba2": {"Vzz_1e21_V_per_m2": -3.22, "asymmetry": 0.95, "Vzz_axis": "towards a neighbouring Ge", "isotope": "137Ba", "quadrupole_coupling_size_MHz": 18.4, "highest_NQR_line_MHz": 10.5}, "Ag": {"Vzz_1e21_V_per_m2": 16.3, "asymmetry": 0.85}, "Ge": {"Vzz_1e21_V_per_m2": -5.48, "asymmetry": 0.3, "isotope": "73Ge", "quadrupole_coupling_size_MHz": 26.0, "highest_NQR_line_MHz": 4.3}}}, "ground_state": {"method": "r²SCAN", "program": "dft", "energy_above_hull_meV_per_atom": 78, "magnetic_order": "none"}, "notes_on_the_results": {"notes": ["At Ag and Ge, a coarser mesh of k-points may change the gradient by up to a quarter, or by 0.04 × 10²¹ V/m² where it is small.", "Where the asymmetry is near 1, Vzz's sign and axis say little."]}, "run_times": {"this_property": ["r²SCAN single point with electric field gradients, 2 runs (8 atoms): 25 s (672 k-points) and 43 s (1,500 k-points) on 16 vCPUs (AMD EPYC)."]}}